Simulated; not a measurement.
{"formula": "CsPbI3", "space_group": "Pm-3m", "property": "orbital make-up of the electronic states", "method": {"name": "r²SCAN+rVV10, with Löwdin's projections of the states", "program": "our DFT code", "known_error": "In our tests on 61 crystals, our DFT code and VASP agreed within 0.05 eV on a centre and 1 point on a share nine times in ten, but another choice of orbitals often changes a share by 10 to 60% of itself, and typically moves a centre by 0.1 eV, or by 0.3 for an early metal's d and 0.7 for a metal's p."}, "notes": ["Our DFT code projects the states on free atoms' orbitals, made orthogonal by Löwdin's method, and our own script averages over energy, so counts and shares are approximate.", "A shell's centre is the mean energy of the middle 80% of its filled states, over all its element's atoms, and its marks are the means around their 10% and 90% points. Its count includes its share of the bonds, so a formally empty shell has one too.", "Energies are from the valence-band top, and states are counted down to −17 eV. A shell may have gaps between its marks, so its centre is a mean and needn't be a level. Weight in a distant band can pull a mark far out, and the centre too.", "The shares of the highest filled and the lowest empty state are means over any states that are degenerate with them. Those within 0.3 eV can differ, since a flatter band nearby can outweigh that state.", "The rest of the states lies in shells that aren't named, such as most elements' outer s, or in no orbital, as between the atoms. Most metals' empty p shells aren't projected on, so their neighbours' counts and shares take in part of that weight.", "The empty d shell of Cs isn't projected on, so the other atoms' shares take in part of that weight.", "These states are calculated without spin–orbit coupling, which would split Cs 5p, I 5p and Pb 6p, and could mix or swap the make-up of the band edges.", "The remaining notes are on the crystal's structure and ground state.", "A real form can lie above another if it is made at high pressure or temperature. DFT can also misrank two forms, as r²SCAN puts rutile above anatase, and hcp Co above bcc.", "The ground state's two gaps alone don't show whether spin–orbit coupling has inverted the bands.", "Without spin–orbit coupling, the gap in r²SCAN+rVV10 of a compound of Pb, Bi or Po can be far wider than the real one, as it is in PbTe and Bi₂Te₃.", "With spin–orbit coupling a gap in r²SCAN+rVV10 is usually too narrow, unless the bands are inverted, so it needn't be nearer the real one than the gap without."], "values": {"filled_shells": {"Cs 5p": {"electrons_per_atom": 6.0, "centre_eV": -8.61, "lower_mark_eV": -8.6, "upper_mark_eV": -8.6}, "Pb 6s": {"electrons_per_atom": 1.9, "centre_eV": -7.52, "lower_mark_eV": -10.3, "upper_mark_eV": -1.6}, "Pb 6p": {"electrons_per_atom": 1.7, "centre_eV": null, "lower_mark_eV": null, "upper_mark_eV": -1.9}, "I 5p": {"electrons_per_atom": 5.4, "centre_eV": -2.0, "lower_mark_eV": -3.4, "upper_mark_eV": -1.2}}, "shares_within_0.3_eV_of_the_valence_band_top_percent": {"I 5p": 64, "Pb 6s": 26, "Pb 6p": 8, "the rest": 2}, "shares_within_0.3_eV_of_the_conduction_band_bottom_percent": {"Pb 6p": 80, "I 5p": 6, "the rest": 14}, "shares_of_the_highest_filled_state_percent": {"I 5p": 71, "Pb 6s": 29}, "shares_of_the_lowest_empty_state_percent": {"Pb 6p": 85, "the rest": 15}}, "structure": {"cell": {"a": 6.269}, "sites": [["Cs", "1a", 0, 0, 0], ["Pb", "1b", 0.5, 0.5, 0.5], ["I", "3c", 0, 0.5, 0.5]], "relaxed_in": "r²SCAN+rVV10", "starting_structure": "a calculated one from the Materials Project"}, "ground_state": {"method": "r²SCAN+rVV10", "program": "our DFT code", "energy_above_hull_meV_per_atom": 59, "magnetic_order": "none"}, "notes_on_the_results": {"notes": ["Part of Pb 6p lies far down, among the s bands, which pull its lower mark down to −12.3 eV, and can pull its centre too, which comes out at −4.41 eV, so neither is given as a value.", "The highest energy at which Cs 5p holds most of the states is −8.54 eV, with no empty range between that and the next filled states.", "The remaining notes are on the crystal's structure and ground state.", "The crystal lies 59 meV per atom above another structure of this formula, a measured one (COD 4127358) in space group Pnma."]}, "run_times": {"this_property": ["Our DFT code, r²SCAN+rVV10 single point with density of states (5 atoms, 4×4×4 k-mesh, 9×9×9 k-mesh for the density of states): 7 s on 16 vCPUs (AMD EPYC)."]}}